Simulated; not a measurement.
{"formula": "Nb2Ir2In", "space_group": "P4/mbm", "property": "Mössbauer parameters", "of": {"nucleus": "193Ir"}, "method": {"name": "r²SCAN", "program": "dft", "known_error": "These runs use's own PAW data, which differ from the ground state's."}, "notes": ["Spin–orbit coupling is left out, which can move the gradients at and beside Ir and In. In our tests it moved some heavy elements' by next to nothing, and Bi's in Bi₂Se₃ by over half."], "structure": {"cell": {"a": 7.711, "c": 2.938}, "sites": [["Nb", "4g", 0.1637, 0.6637, 0], ["Ir", "4h", 0.3711, 0.8711, 0.5], ["In", "2b", 0, 0, 0.5]], "relaxed_in": "r²SCAN", "starting_structure": "a calculated one from the Alexandria database"}, "values": {"sites": {"Ir": {"isomer_shift_mm_per_s": 1.43, "quadrupole_splitting_mm_per_s": -1.74, "Vzz_1e21_V_per_m2": -10.3, "asymmetry": 0.76, "Vzz_axis": "at right angles to c (towards a neighbouring Ir)"}}}, "ground_state": {"method": "r²SCAN", "program": "dft", "energy_above_hull_meV_per_atom": 11, "magnetic_order": "none"}, "notes_on_the_results": {"notes": ["The parameters are for atoms at rest. Velocities are for the γ ray of 73 keV. The splitting has the sign of eQVzz, for the ground level's tabulated quadrupole moment Q of +751 mb (Stone, IAEA, INDC(NDS)-0833, 2021).", "By Löwdin's projections in the DFT code, Ir's d orbitals hold 7.92 electrons, and dxy + dx²−y² − (dxz + dyz)/2 − dz² is −0.04, with z along the axis of Vzz. These counts move charge from anions to cations, so they compare only between sites with like neighbours, and to about 0.03 electron. A positive imbalance makes Vzz more positive, but uneven p orbitals, which aren't counted, often outweigh it.", "The isomer shift is against Ir metal, from the density at the nucleus by a straight line that is fitted to the measured shifts of 7 sites. So few sites make the known error itself unsure, and five of them are complex ions, which we calculated in salts of our own choice."]}, "run_times": {"this_property": ["r²SCAN single point with electric field gradients (10 atoms, 2,268 k-points): 49 s on 4 vCPUs (Intel Xeon).", "r²SCAN single point with electric field gradients on a coarser k-mesh as a check (10 atoms, 1,078 k-points): 63 s on 4 vCPUs (Intel Xeon).", "r²SCAN single point (10 atoms, 500 k-points): 23 s on 4 vCPUs (Intel Xeon).", "Together these used 9.0 vCPU-minutes."]}}